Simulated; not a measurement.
{"formula": "Tl2Fe3S4", "space_group": "Ibam", "property": "Bader charges", "method": {"name": "r²SCAN, with Bader's analysis of the density", "program": "our DFT code", "known_error": "In our tests on over 100 crystals, our DFT code's and VASP's mean charges of an element differed by 0.01 e in the median, and by about 0.3 e at most, in perchlorates, where our DFT code's match a calculation with all the electrons."}, "notes": ["A Bader charge is not an oxidation state: in a salt it's usually smaller, and in an alloy it also counts how the atoms share the space.", "Our own script averages the atoms' charges, and gives any maximum of the density on a bond between two like atoms of a non-metal or metalloid to those atoms.", "The values leave out spin–orbit coupling.", "The remaining notes are on the crystal's structure and ground state.", "r²SCAN's large moments can open a gap in a chalcogenide or pnictide of Fe, Co or Ni that is really a metal, as FeSe is, though a real gap may also be over twice as wide.", "r²SCAN can choose the wrong magnetic order, or give one to a crystal that really has none."], "caution": "The crystal's structure or ground state is in some doubt; see the notes after the results.", "values": {"mean_charges_e": {"Tl": 0.64, "Fe": 0.95, "S": -1.04}, "mean_basin_volumes_Å3": {"Tl": 27.8, "Fe": 12.1, "S": 25.6}}, "structure": {"cell": {"a": 5.397, "b": 10.543, "c": 13.666}, "sites": [["Tl", "8j", 0.237, 0.3759, 0], ["Fe", "4a", 0, 0, 0.25], ["Fe", "8g", 0, 0.2584, 0.25], ["S", "16k", 0.2389, 0.1285, 0.1487]], "relaxed_in": "r²SCAN", "starting_structure": "a measured one from the Crystallography Open Database"}, "ground_state": {"method": "r²SCAN", "program": "our DFT code", "energy_above_hull_meV_per_atom": 0, "magnetic_order": "antiferromagnetic"}, "notes_on_the_results": {"notes": ["The remaining notes are on the crystal's structure and ground state.", "In its magnetic order, a distortion strains the crystal by up to 0.4% and shifts atoms by up to 0.09 Å, which is averaged out in the structure that is given.", "The ground state's band edges weren't searched for again with spin–orbit coupling, so its gap with that may be too wide."]}, "run_times": {"this_property": ["Our DFT code, r²SCAN single point with Bader charges (36 atoms, 96 k-points, spin-polarised): 3.5 min on 16 vCPUs (AMD EPYC)."]}}